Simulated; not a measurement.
{"what": "Modifying a surface, as before an etch: added F, on bare NbN(100)", "coverage": "24 F atoms in the cell, which is 31.0 per nm², or 3 for each (1×1) cell of the unreconstructed face", "series": "The coverage changes, through 1, 2, 4, 6, 8, 12, 16 and 24 in the cell.", "method": "Plane-wave PAW DFT in our DFT code, with a smooth cutoff centred on 570 eV, a shifted 4×4 mesh, a dipole correction, and Gaussian smearing of 0.2 eV, extrapolated to zero. Slabs and gases were relaxed in r²SCAN+rVV10. RPBE and rev-vdW-DF2 are single points on the r²SCAN+rVV10 structures and lattice, and of those only rev-vdW-DF2 has dispersion. The cell keeps the untreated lattice, so a modified layer can be strained. Energies have no zero-point, thermal or spin–orbit terms, and none is a barrier. Each slab's energy had a search for lower electronic states, spin-polarised ones included. Each gas is the lowest of a few shapes, in each functional's own lowest spin, which needn't be the measured ground state.", "starting_surface": "Nb₃₂N₃₂, over 77.5 Å². The slab was cut from the bulk crystal, with 4 atomic layers. The lowest 2 are held at the bulk's places.", "search": "Basin hopping with short anneals, on the learned potentials PET-MAD-XS and PET-MAD-S (1.6), which have no spin, tried 20,379 structures, with the added atoms on the surface, in its bonds and beneath it. From the lowest, 400 more were tried on another learned potential. In at least one round the lowest there didn't count, as part of its layer had come off or stood too high. The lowest structures at a neighbouring coverage (after a further search) were also tried here, first on a learned potential. The surface's own atoms could move, but none was added or lost. A structure didn't count if a molecule had come off, if two like added atoms had bonded, if one lay among the held atoms, or if it stood over 6 Å above the starting top. As that limit had refused lower structures here, a last search of 8,144 more, and then on the other potential, allowed 9 Å. DFT calculated 28 of them and relaxed 9, with PET-MAD-S choosing the optimiser's steps. DFT ranked them without spin, apart from the few that had a search for lower states, and then tried 22 of the others again with spin. The lowest in this cell needn't be the real surface's form, nor one that it can reach.", "known_errors": "This surface's values haven't been checked against measurements. On elemental metals, r²SCAN+rVV10 overbound 14 measured adatoms by a mean 12% of their bonds (0.41 eV), and RPBE erred by 5%. Against nine measured enthalpies of reactions among main-group gases, the bare electronic energies were off by a mean 2% (0.16 eV) in r²SCAN+rVV10, 8% in RPBE, 5% in rev-vdW-DF2 and 2% in HSE06. Against four of tungsten's fluorides, which also lack spin–orbit coupling, r²SCAN+rVV10 overbound by a mean 7% (0.9 eV). Removal energies haven't been checked against measurements, and aren't etch rates. They can jump by several eV between coverages, with how well the hole heals. Of about 1,600 whose remaining atoms another calculation also reached, a fifth were over 10% lower with the rest in its lowest known form. RPBE's removal energies can be far below the others'. In one test each on Si, TiN and HfO₂, relaxing the slabs in RPBE at its own volume raised them by 1, 5 and 19% (up to 0.65 eV), which closed under a fifth of that difference. A second search, twice as hard and from another seed, ended over 0.05 eV a cell above or below the first in 3 of 78 plain overlayers, and in 33 of 76 rebuilt layers. Those 33 differed by a median 3% of the mean reaction energy (0.04 eV), and four by over 10%. On the same structures and one k-point, VASP differed from our DFT code by a mean 0.7% in both 173 reaction energies (0.01 eV) and 100 removal energies (0.03 eV). Lower structures can still have been missed. A rebuilt layer's shift of levels depends on the structure that its search ended in, which all the methods share. In 76 such layers a second search moved it by a mean 22% (0.24 eV) in r²SCAN+rVV10, and by up to 2 eV, with a change of sign. It moved 78 plain overlayers' shifts by a mean 4%, and seven of those by 0.05 to 0.5 eV.", "doubts": ["Some of these results are doubtful; see the notes after them."], "lowest_structure_in_r²SCAN+rVV10": "Back bonds broken in the cell: 30. Added atoms that lie beneath a neighbour: 11. Atoms other than H, N, O, S and halogens that lie over 1.2 Å from the starting places that they best match: 8 Nb (up to 8.5 Å; 8 lifted by over 1.5 Å, and at most 8.1). With so many moved, another matching of the atoms could give far fewer broken and new bonds. The added atoms have parted a group of 30 of its own atoms from the rest, so which atom came from where is unsure.", "reaction_energies_eV (negative is downhill)": [{"reaction": "1/2 F₂(g) → F(surface)", "mean_from_the_starting_surface": {"r²SCAN+rVV10": -4.04, "RPBE": -3.64, "rev-vdW-DF2": -3.75}, "methods_on_its_sign": "they agree", "mean_from_16_to_24_in_the_cell": {"r²SCAN+rVV10": -3.62, "RPBE": -3.3, "rev-vdW-DF2": -3.4}}, {"reaction": "F(g) → F(surface)", "mean_from_the_starting_surface": {"r²SCAN+rVV10": -4.9, "RPBE": -4.62, "rev-vdW-DF2": -4.93}, "methods_on_its_sign": "they agree"}, {"reaction": "HF(g) → F(surface) + 1/2 H₂(g)", "mean_from_the_starting_surface": {"r²SCAN+rVV10": -1.23, "RPBE": -0.94, "rev-vdW-DF2": -1.04}, "methods_on_its_sign": "they agree"}], "taking_off_an_atom": {"about": "The energy to take one atom of the surface into the gas, alone or with ligands from within 5 Å. PET-MAD-S ranked up to 12 unlike atoms that have enough within that reach, mostly with only their own and the nearest others, and DFT relaxed what the easiest of those left behind. That had no further search, so each value is an upper bound on its reaction's energy in this cell. A lone atom was taken from a modified site. Bonds and moves are net changes, since a like atom can drop into the hole. Only these products were tried.", "from_this_surface": [{"leaves_as": "NbF₄(g)", "its_unpaired_electrons_in_r²SCAN+rVV10": 1, "energy_eV": {"r²SCAN+rVV10": 2.78, "RPBE": 1.52, "rev-vdW-DF2": 2.53}, "methods_on_the_sign": "they agree", "bonds_cut": {"Nb–F": 2}, "its_ligands": "It had 4 of its 4 ligands already.", "atoms_tried": 4, "largest_move_of_the_rest_Å": 0.85, "doubts": ["Some of these results are doubtful; see the notes after them."], "notes_on_the_results": {"doubts": ["In r²SCAN+rVV10 the program warned of: density in vacuum.", "In RPBE the program warned of: density in vacuum.", "In rev-vdW-DF2 the program warned of: density in vacuum."]}}, {"leaves_as": "NbF₅(g)", "its_unpaired_electrons_in_r²SCAN+rVV10": 0, "energy_eV": {"r²SCAN+rVV10": 1.19, "RPBE": 0.18, "rev-vdW-DF2": 0.94}, "methods_on_the_sign": "they agree", "bonds_cut": {"Nb–F": 3}, "net_bonds_gained_by_the_rest": {"Nb–F": 2}, "its_ligands": "It had 5 of its 5 ligands, but by the net change it left 1 of those behind, and took 1 from other atoms.", "atoms_tried": 4, "largest_move_of_the_rest_Å": 2.07, "doubts": ["Some of these results are doubtful; see the notes after them."], "notes_on_the_results": {"doubts": ["In r²SCAN+rVV10 the program warned of: density in vacuum.", "In RPBE the program warned of: density in vacuum.", "In rev-vdW-DF2 the program warned of: density in vacuum."]}}, {"leaves_as": "NF₃(g)", "its_unpaired_electrons_in_r²SCAN+rVV10": 0, "energy_eV": {"r²SCAN+rVV10": 11.25, "RPBE": 9.55, "rev-vdW-DF2": 10.36}, "methods_on_the_sign": "they agree", "bonds_cut": {"Nb–N": 3, "Nb–F": 3}, "net_bonds_gained_by_the_rest": {"Nb–N": 4}, "its_ligands": "It had none of its 3 ligands, and took 3 from other atoms.", "atoms_tried": 8, "largest_move_of_the_rest_Å": 2.86, "doubts": ["Some of these results are doubtful; see the notes after them."], "with_the_rest_in_its_lowest_known_form": {"about": "Another calculation reached a lower structure of the remaining atoms, by taking NF₃ off the surface with added F (24 in the cell), in another structure of that surface. Getting there from this one may take several hops, which weren't calculated.", "energy_eV": {"r²SCAN+rVV10": 9.7, "RPBE": 8.97, "rev-vdW-DF2": 9.14}, "doubts": ["Some of these results are doubtful; see the notes after them."], "notes_on_the_results": {"doubts": ["In r²SCAN+rVV10 the program warned of: density in vacuum.", "In RPBE the program warned of: density in vacuum.", "In rev-vdW-DF2 the program warned of: density in vacuum."]}}, "notes_on_the_results": {"doubts": ["In r²SCAN+rVV10 the program warned of: density in vacuum.", "In RPBE the program warned of: density in vacuum.", "In rev-vdW-DF2 the program warned of: density in vacuum."]}}], "from_the_starting_surface": [{"leaves_as": "Nb(g)", "its_unpaired_electrons_in_r²SCAN+rVV10": 5, "energy_eV": {"r²SCAN+rVV10": 8.64, "RPBE": 7.92, "rev-vdW-DF2": 9.38}, "methods_on_the_sign": "they agree", "bonds_cut": {"Nb–N": 5}, "atoms_tried": 1, "largest_move_of_the_rest_Å": 0.2}]}, "the_modified_layer": {"about": "All in r²SCAN+rVV10, as means over each group. For the surface's own atoms, two numbers are the values before and after the modification. Bonds are judged by distance. A back bond joins two of the starting surface's atoms, other than H and terminal groups, and counts as broken once it's 25% longer or another atom has gone into it. ICOHP (more negative for a stronger covalent bond, and not a bond energy) and the bond order ICOBI come from our DFT code's own, still provisional projection, and compare only between bonds of the same elements. Bader's charges are left out where their basins are in doubt. Löwdin's depend on the projection, and show only trends.", "added_atoms": [{"atoms": "11 F, bonded to 2 Nb, with at least one of those over 0.6 Å above it", "height_over_those_Å": 0.04, "Bader_charge_e": -0.75, "Löwdin_charge_e": -0.48, "F–Nb": {"length_Å": 2.095, "range_Å": [1.98, 2.27], "ICOHP_eV": -3.48, "ICOBI": 0.35}}, {"atoms": "11 F, bonded to 1 Nb", "height_over_those_Å": 0.66, "Bader_charge_e": -0.61, "Löwdin_charge_e": -0.38, "F–Nb": {"length_Å": 1.853, "range_Å": [1.83, 1.89], "ICOHP_eV": -6.73, "ICOBI": 0.87}}, {"atoms": "2 F, bonded to 2 Nb", "height_over_those_Å": 0.5, "Bader_charge_e": -0.72, "Löwdin_charge_e": -0.47, "F–Nb": {"length_Å": 2.084, "range_Å": [2.02, 2.11], "ICOHP_eV": -3.41, "ICOBI": 0.37}}], "lowest_and_highest_added_atom_over_the_starting_top_Å": [-2.52, 7.61], "mean_distance_to_the_nearest_like_added_atom_Å": {"F": 2.76}, "the_surface's_atoms": [{"atoms": "16 Nb, bonded to 1 F of the added atoms", "rise_Å": -0.03, "Bader_charge_e": [1.84, 2.14], "change_of_Löwdin_charge_e": 0.25, "back_bonds_an_atom": {"before": 5.5, "kept": 5.0, "broken": 0.5}, "kept_back_bonds": {"to": "N", "length_Å": [2.196, 2.186], "ICOHP_eV": [-3.6, -3.89], "ICOBI": [0.51, 0.574]}}, {"atoms": "5 lifted Nb, bonded to 1 F of the added atoms", "rise_Å": 3.98, "Bader_charge_e": [1.6, 2.24], "change_of_Löwdin_charge_e": 0.52, "back_bonds_an_atom": {"before": 6.0, "kept": 5.0, "broken": 1.0}, "kept_back_bonds": {"to": "N", "length_Å": [2.231, 2.169], "ICOHP_eV": [-3.08, -4.21], "ICOBI": [0.404, 0.639]}}, {"atoms": "1 lifted Nb, bonded to 4 F of the added atoms", "rise_Å": 5.76, "Bader_charge_e": [1.6, 2.81], "change_of_Löwdin_charge_e": 1.1, "back_bonds_an_atom": {"before": 6.0, "kept": 1.0, "broken": 5.0}, "kept_back_bonds": {"to": "N", "length_Å": [2.217, 1.86], "ICOHP_eV": [-3.05, -8.2], "ICOBI": [0.395, 1.361]}}, {"atoms": "2 lifted Nb, bonded to 6 F of the added atoms", "rise_Å": 7.87, "Bader_charge_e": [1.6, 3.13], "change_of_Löwdin_charge_e": 1.37, "back_bonds_an_atom": {"before": 6.0, "kept": 0.0, "broken": 6.0}}], "broken_back_bonds_in_the_cell": 30}, "levels_eV": {"work_function_before_and_after": {"r²SCAN+rVV10": [3.18, 5.54], "RPBE": [3.0, 5.34], "rev-vdW-DF2": [3.56, 5.69]}, "its_change": {"r²SCAN+rVV10": 2.36, "RPBE": 2.34, "rev-vdW-DF2": 2.14}}, "other_structures": {"others_that_r²SCAN+rVV10_relaxed_to_within_0.01_to_0.2_eV_a_cell": 1, "some_with_other_sites_or_bonds (which needn't be the next lowest)": [{"r²SCAN+rVV10_energy_above_this_one_eV_a_cell": 0.03, "added_atoms": "12 F bonded to 2 Nb, with at least one of those over 0.6 Å above it; 9 F bonded to 1 Nb; 3 F bonded to 2 Nb. Broken bonds of the surface's own: 30."}, {"r²SCAN+rVV10_energy_above_this_one_eV_a_cell": 0.92, "added_atoms": "11 F bonded to 2 Nb, with at least one of those over 0.6 Å above it; 7 F bonded to 1 Nb; 6 F bonded to 2 Nb. Broken bonds of the surface's own: 32. New ones: 4."}, {"r²SCAN+rVV10_energy_above_this_one_eV_a_cell": 2.18, "added_atoms": "12 F bonded to 2 Nb, with at least one of those over 0.6 Å above it; 6 F bonded to 1 Nb; 6 F bonded to 2 Nb. Broken bonds of the surface's own: 30."}]}, "structure": {"about": "Relaxed in r²SCAN+rVV10, in Cartesian Å, and without its 16 deepest atoms.", "cell": [[8.805, 0.0, 0.0], [0.0, 8.805, 0.0], [0.0, 0.0, 26.0]], "added": ["F 8.70 2.30 16.36", "F 6.43 8.51 15.31", "F 8.80 7.01 15.29", "F 8.80 4.40 14.49", "F 1.79 2.25 14.45", "F 6.93 2.35 14.36", "F 8.69 0.49 14.20", "F 6.51 6.13 14.18", "F 4.16 5.92 13.03", "F 4.21 2.47 12.79", "F 8.60 6.86 12.60", "F 6.65 8.53 12.59", "F 8.79 2.44 12.54", "F 6.12 4.24 12.45", "F 2.02 8.77 12.43", "F 2.16 4.26 12.41", "F 2.15 6.65 6.28", "F 2.17 2.16 6.27", "F 0.02 4.40 6.26", "F 4.36 0.00 6.25", "F 4.38 4.41 6.25", "F 6.65 6.60 6.25", "F 6.65 2.26 6.24", "F 0.05 8.75 6.24"], "others": ["Nb 8.77 2.57 14.55", "Nb 7.53 7.64 14.12", "Nb 4.02 4.23 12.23", "N 8.66 4.49 10.61", "Nb 2.47 0.04 10.60", "N 4.38 0.02 10.52", "Nb 0.07 6.47 10.48", "Nb 8.77 2.47 10.45", "N 6.66 6.58 10.41", "N 4.31 4.38 10.40", "Nb 6.43 4.55 10.40", "Nb 6.39 8.70 10.34", "N 8.69 8.79 10.32", "N 2.03 6.78 10.30", "N 6.76 2.22 10.30", "N 2.00 2.04 10.28", "N 2.18 8.81 8.43", "N 8.79 6.62 8.43", "Nb 8.75 4.37 8.41", "Nb 2.25 2.34 8.41", "Nb 4.44 4.40 8.41", "Nb 2.29 6.47 8.40", "Nb 0.01 0.08 8.40", "Nb 4.44 0.02 8.39", "Nb 6.48 2.09 8.34", "Nb 6.43 6.72 8.33", "N 8.80 2.17 8.29", "N 2.20 4.43 8.29", "N 6.63 4.41 8.27", "N 4.39 2.23 8.25", "N 4.37 6.59 8.24", "N 6.62 0.02 8.14", "Nb 4.40 4.40 4.20", "Nb 6.60 6.60 4.20", "Nb 4.40 0.00 4.20", "Nb 6.60 2.20 4.20", "Nb 0.00 4.40 4.20", "Nb 2.20 6.60 4.20", "Nb 0.00 0.00 4.20", "Nb 2.20 2.20 4.20", "N 6.60 4.40 4.20", "N 0.00 6.60 4.20", "N 6.60 0.00 4.20", "N 0.00 2.20 4.20", "N 2.20 4.40 4.20", "N 4.40 6.60 4.20", "N 2.20 0.00 4.20", "N 4.40 2.20 4.20"]}, "notes_on_the_results": {"doubts": ["In r²SCAN+rVV10 the program warned of: density in vacuum.", "In RPBE the program warned of: density in vacuum.", "In rev-vdW-DF2 the program warned of: density in vacuum.", "An added atom is bonded to a held one, so the slab is thin for this layer.", "In r²SCAN+rVV10 the work function of the slab's held back has moved by -0.50 eV (14%), so the slab is thin for this layer."]}, "run_times": ["r²SCAN+rVV10 relaxation of the starting surface in our DFT code, with other functionals' single points (64 atoms): 2,398 s on 16 vCPUs (Intel Xeon).", "r²SCAN+rVV10 relaxations of a gas in our DFT code, with other functionals' single points, 8 runs (1 to 6 atoms): 29 to 1,851 s each on 8 vCPUs (AMD EPYC, AMD EPYC 9755, Intel Xeon Platinum 8488C).", "relaxations with the treatment undone, on the learned potential PET-MAD-S (1.6): 21 s on 32 vCPUs (AMD EPYC 9755).", "r²SCAN+rVV10 relaxations of the surfaces that products leave behind, in our DFT code, with other functionals' single points, 2 runs (63 to 84 atoms): 1,122 to 7,218 s each on 32 vCPUs (AMD EPYC 9755, Intel Xeon 6975P-C).", "basin hopping on the learned potentials PET-MAD-XS and PET-MAD-S (1.6), 5 runs (88 atoms): 1,424 to 3,429 s each on 16 vCPUs (AMD EPYC, Intel Xeon).", "random changes to structures, with no calculation, 3 runs: 5 to 8 s each on 4 vCPUs (AMD EPYC, AMD EPYC 9755).", "relaxations with a learned potential, and not DFT, 5 runs (88 atoms): 2 to 24 s each on one shared H100.", "r²SCAN+rVV10 relaxations of a coverage's candidates in our DFT code, with other functionals' single points, 6 runs (88 atoms): 2,235 to 6,194 s each on 32 vCPUs (AMD EPYC 9755, Intel Xeon 6975P-C).", "a look for atoms to remove, on the learned potential PET-MAD-S (1.6): 92 s on 32 vCPUs (AMD EPYC 9755)."]}